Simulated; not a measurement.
{"formula": "Be2SiO4", "space_group": "R-3", "property": "lattice thermal conductivity", "of": {"temperature_K": 600}, "method": {"name": "the phonons' Boltzmann equation with three-phonon, four-phonon and isotope scattering, and wave-like tunnelling between branches, on forces from r²SCAN", "program": "The DFT code, phono3py 4.13 and FourPhonon 1.3, with our own scripts for the force constants", "known_error": "In our test of r²SCAN near 300 K on 44 crystals that are bonded in three dimensions, it lay typically 13% above single crystals' measured values and 50% above polycrystals', and one in ten was off by a factor of 2."}, "notes": ["The conductivity is a mean over directions, for the perfect lattice as it is at 0 K, whether or not that survives to this temperature.", "The force constants were fitted to the forces in 48 randomly displaced supercells, with Born charges found by perturbation theory with r²SCAN.", "The strongest bonds set the cubic forces' share, which says little of a loosely held atom.", "The carriers' medians are weighted by the heat that each mode carries, and that of the free path needn't be the product of the other two. These medians follow whichever modes still carry the heat, so more scattering can raise them.", "Branches are counted from the lowest at each wavevector.", "The phonons' mesh has 135 wavevectors, and a listed mode's share of the heat is that of all its equivalent wavevectors together. The modes nearest Γ also stand for the longer waves that the mesh misses, so their shares, and those of the lowest frequencies, depend on the mesh.", "Tunnelling between branches is in the conductivity, and is left out of the shares of the heat and of the medians.", "The crystal is taken as perfectly ordered, and any mixing of its elements on one kind of site, as in a solid solution, would usually lower the conductivity, and greatly if their masses differ widely.", "An element's sites are numbered in the order in which the structure lists them.", "Wavevectors q are in the reciprocal axes of the conventional cell. After ≡ comes the shortest equivalent one.", "The remaining notes are on the crystal's structure and ground state.", "The gap in r²SCAN is typically 20 to 30% too narrow, by our tests."], "values": {"conductivity_W_per_m_K": 23, "conductivity_by_axis_W_per_m_K": {"a": 19, "b": 19, "c": 31}, "isotopically_pure_conductivity_W_per_m_K": 23, "conductivity_in_100_nm_grains_W_per_m_K": 14, "conductivity_by_axis_within_one_100_nm_grain_W_per_m_K": {"a": 11, "b": 11, "c": 20}, "frequency_below_which_heat_is_carried_in_100_nm_grains_cm-1": {"50%": 169, "90%": 400}, "percent_of_heat_by_the_lowest_three_branches_in_100_nm_grains": 51, "lattice_thermal_diffusivity_mm2_per_s": 6.0, "isochoric_heat_capacity_MJ_per_m3_K": 3.9, "heat_carriers": {"median_free_path_nm": 54, "median_speed_km_per_s": 5.5, "median_lifetime_ps": 10, "percent_of_heat_capacity_that_carries_half_the_heat": 0.86}, "frequency_below_which_heat_is_carried_cm-1": {"50%": 126, "90%": 295}, "percent_of_heat_by_frequency_cm-1": {"0 to 50": 5, "50 to 100": 26, "100 to 150": 30, "150 to 200": 15, "200 to 250": 11, "250 to 300": 4, "300 to 350": 2, "350 to 400": 1, "400 to 450": 1, "over 450": 5}, "percent_of_heat_by_branch": {"1": 27, "2": 24, "3": 16, "4": 5, "5": 3, "6": 3, "7 to 126": 22}, "modes_that_carry_the_most_heat": [{"branch": 1, "at": "q = (1/3, 0, 0)", "equivalent_wavevectors": 6, "frequency_cm-1": 56, "speed_km_per_s": 5.4, "lifetime_ps": 43, "percent_of_heat": 5.7}, {"branch": 3, "at": "q = (1/3, 0, 0)", "equivalent_wavevectors": 6, "frequency_cm-1": 105, "speed_km_per_s": 9.2, "lifetime_ps": 15, "percent_of_heat": 5.5}, {"branch": 2, "at": "q = (1/3, 0, 0)", "equivalent_wavevectors": 6, "frequency_cm-1": 59, "speed_km_per_s": 5.8, "lifetime_ps": 33, "percent_of_heat": 4.9}, {"branch": 3, "at": "q = (0, 1/3, 1/5)", "equivalent_wavevectors": 6, "frequency_cm-1": 131, "speed_km_per_s": 9.1, "lifetime_ps": 11, "percent_of_heat": 3.2}, {"branch": 3, "at": "q = (1/3, 0, 1/5)", "equivalent_wavevectors": 6, "frequency_cm-1": 131, "speed_km_per_s": 9.1, "lifetime_ps": 10, "percent_of_heat": 3.0}, {"branch": 1, "at": "q = (0, 1/3, 1/5)", "equivalent_wavevectors": 6, "frequency_cm-1": 74, "speed_km_per_s": 5.7, "lifetime_ps": 25, "percent_of_heat": 2.9}, {"branch": 1, "at": "q = (1/3, 0, 1/5)", "equivalent_wavevectors": 6, "frequency_cm-1": 74, "speed_km_per_s": 5.7, "lifetime_ps": 24, "percent_of_heat": 2.7}, {"branch": 2, "at": "q = (0, 0, 1/5)", "equivalent_wavevectors": 2, "frequency_cm-1": 46, "speed_km_per_s": 5.7, "lifetime_ps": 65, "percent_of_heat": 2.5}], "heat_capacity_weighted_anharmonic_linewidth_percent_of_frequency": 0.91, "cubic_forces_at_classical_thermal_displacements_percent_of_harmonic": 18, "four_phonon_percent_of_heat_carrying_phonons_scattering": 6, "tunnelling_percent_of_conductivity": 6}, "structure": {"cell": {"a": 12.465, "c": 8.241}, "sites": [["Be", "18f", 0.0156, 0.21, 0.4156], ["Be", "18f", 0.0174, 0.2117, 0.0844], ["Si", "18f", 0.0159, 0.2115, 0.7499], ["O", "18f", 0, 0.6671, 0.5834], ["O", "18f", 0.0868, 0.2089, 0.5847], ["O", "18f", 0.0881, 0.2095, 0.2498], ["O", "18f", 0.0877, 0.2098, 0.9152]], "relaxed_in": "r²SCAN", "starting_structure": "a measured one from the Crystallography Open Database"}, "ground_state": {"method": "r²SCAN", "program": "dft", "energy_above_hull_meV_per_atom": 0, "magnetic_order": "none"}, "notes_on_the_results": {"notes": ["The conductivity would be 7% higher without four-phonon scattering, and 1% lower in the relaxation-time approximation.", "Our own correction for the longest sound waves, which phono3py's mesh samples poorly, gives 15% of the conductivity.", "The grains' walls are taken to scatter every phonon. The conductivity in grains includes 1.4 W/(m K) of tunnelling, which was calculated again with the walls' scattering added to the modes' widths. The values by axis within one grain include tunnelling.", "Tunnelling isn't calculated again for the mean values without four-phonon scattering and with one isotope of each element, but is held at 1.4 W/(m K).", "By the fitted force constants, the lowest optical mode at Γ is 161 cm⁻¹, moving the atoms mostly perpendicular to c, with 72% of its kinetic energy on O (20% on O2 and 20% on O3) and 19% on Si; and the lowest mode of the waves that double the cell, at q = (0, 1/2, 1) ≡ (1/2, 1/2, 0), is 102 cm⁻¹, moving the atoms mostly perpendicular to c, with 62% of its kinetic energy on O (16% on O2 and 16% on O3), 24% on Si and 14% on Be. A mode can be low because its atoms are heavy, so these shares needn't show which atom is held most loosely.", "A separate calculation of its harmonic spectrum, by frozen waves, found no imaginary mode at its own wavevectors."]}, "run_times": {"this_property": ["Drawing of randomly displaced supercells: 5 s on 4 vCPUs (AMD EPYC).", "r²SCAN single point, 52 runs: from 7 s (126 atoms, 2 k-points) to 57 s (210 atoms, 2×2×2 k-mesh) on 16 vCPUs (AMD EPYC), summing to 13 min.", "r²SCAN DFPT permittivity and Born charges with their ground state (42 atoms, 3×3×3 k-mesh, further k-points of its own for the field's response): 20 s on 16 vCPUs (AMD EPYC).", "phono3py and FourPhonon, phonon Boltzmann transport with three-phonon scattering and randomly sampled four-phonon processes, after a fit of force constants to given forces (42 atoms, 135 three-phonon q-points): 14 min on 16 vCPUs (AMD EPYC).", "Together these used 7.3 vCPU-hours."]}}